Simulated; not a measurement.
{"formula": "MgHfNiRh", "space_group": "F-43m", "property": "orbital make-up of the electronic states", "method": {"name": "r²SCAN, with Löwdin's projections of the states", "program": "our DFT code", "known_error": "In our tests on 61 crystals, our DFT code and VASP agreed within 0.05 eV on a centre and 1 point on a share nine times in ten, but another choice of orbitals often changes a share by 10 to 60% of itself, and typically moves a centre by 0.1 eV, or by 0.3 for an early metal's d and 0.7 for a metal's p."}, "notes": ["Our DFT code projects the states on free atoms' orbitals, made orthogonal by Löwdin's method, and our own script averages over energy, so counts and shares are approximate.", "A shell's centre is the mean energy of the middle 80% of its filled states, over all its element's atoms, and its marks are the means around their 10% and 90% points. Its count includes its share of the bonds, so a formally empty shell has one too.", "Energies are from the Fermi level, and states are counted down to −12 eV, or −17 for Hf 5d. A shell may have gaps between its marks, so its centre is a mean and needn't be a level. Weight in a distant band can pull a mark far out, and the centre too.", "Densities of states are of both spins, and are converged to about 5%, except beside narrow peaks and in dips. Those at the Fermi level are averaged over about 0.1 eV, so beside a steep edge they take in its tail.", "The rest of the states lies in shells that aren't named, such as most elements' outer s, or in no orbital, as between the atoms. Most metals' empty p shells aren't projected on, so their neighbours' counts and shares take in part of that weight.", "These states are calculated without spin–orbit coupling, which would split Hf 5d."], "structure": {"cell": {"a": 6.265}, "sites": [["Mg", "4a", 0, 0, 0], ["Hf", "4b", 0.5, 0.5, 0.5], ["Ni", "4c", 0.25, 0.25, 0.25], ["Rh", "4d", 0.75, 0.75, 0.75]], "relaxed_in": "r²SCAN", "starting_structure": "a calculated one from the Alexandria database"}, "values": {"filled_shells": {"Hf 5d": {"electrons_per_atom": 3.2, "centre_eV": -2.86, "lower_mark_eV": -4.8, "upper_mark_eV": -0.6}, "Ni 3d": {"electrons_per_atom": 8.9, "centre_eV": -2.09, "lower_mark_eV": -3.3, "upper_mark_eV": -1.3}, "Rh 4d": {"electrons_per_atom": 8.5, "centre_eV": -3.06, "lower_mark_eV": -4.3, "upper_mark_eV": -1.6}}, "states_at_the_fermi_level_per_eV_per_atom": 0.61, "mean_states_per_eV_per_atom_in_ranges_from_the_fermi_level": {"−1.5 to 0 eV": 0.51, "−0.3 to 0 eV": 0.76, "0 to 0.3 eV": 0.61, "0 to 1.5 eV": 0.55}, "shares_at_the_fermi_level_percent": {"Ni 3d": 27, "Hf 5d": 26, "Rh 4d": 19, "the rest": 29}, "states_at_the_fermi_level_per_eV_per_atom_of_its_element": {"Hf 5d": 0.63, "Ni 3d": 0.65, "Rh 4d": 0.45}}, "ground_state": {"method": "r²SCAN", "program": "our DFT code", "energy_above_hull_meV_per_atom": 68, "magnetic_order": "none"}, "notes_on_the_results": {"notes": ["Within 1.5 eV of the Fermi level the density of states, per eV and atom and averaged over about 0.1 eV, is highest (1.00) at the lower end of that range. Within 1.5 eV of the Fermi level it is lowest (0.19) at −0.50 eV."]}, "run_times": {"this_property": ["Our DFT code, r²SCAN single point with density of states (4 atoms, 10×10×10 k-mesh, 18×18×18 k-mesh for the density of states): 20 s on 4 vCPUs (AMD EPYC)."]}}